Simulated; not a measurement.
{"formula": "NdCu3Ru4O12", "space_group": "Im-3", "property": "magnetic ground state among collinear orders", "method": {"name": "r²SCAN+U (U = 3 eV on Cu)", "program": "our DFT code", "known_error": "It can choose the wrong order, or give one to a crystal that really has none, and on three antiferromagnets of divalent Cu in our tests, r²SCAN with a U made the strongest coupling 1.3 to 1.9 times the measured one. Its competing phases and elements may have used one too. Put on one zero, their energies agreed within 0.13 meV per atom in nine of ten, but about one magnetic run in fifty ended in another state."}, "notes": ["The moments are spins alone, and a site's is that within a sphere whose radius is about 0.4 of its atom's shortest bond. That holds only a third to three quarters of a 4d or 5d ion's spin.", "Nd is calculated as trivalent, with its 4f electrons held in the core, so their moment and levels are left out. Its PAW file is pslibrary's, regenerated with an added f projector that was set by agreement with VASP."], "caution": "Some of these results are doubtful; see the notes after them.", "structure": {"cell": {"a": 7.482}, "sites": [["Nd", "2a", 0, 0, 0], ["Cu", "6b", 0, 0.5, 0.5], ["Ru", "8c", 0.25, 0.25, 0.25], ["O", "24g", 0, 0.1743, 0.3035]], "relaxed_in": "r²SCAN+U (U = 3 eV on Cu)", "starting_structure": "a measured one from the Crystallography Open Database"}, "values": {"magnetic_order_without_4f_moments": "ferrimagnetic", "kind_of_order_is_decided_in_this_method": false, "net_moment_without_4f_moments_μB_per_formula_unit": 8.0, "magnetisation_without_4f_moments_T": 0.45, "site_moments_without_4f_moments_μB": {"Cu": [0.55, -0.56], "Ru": 1.02, "O": [0.21, 0.08]}, "spin_polarisation_at_fermi_level_percent_without_4f_moments": -100, "whole_band_gap_of_the_insulating_spin_eV": 0.82, "list_of_orders": [{"order": "the ground state's order (spins opposed in 1/3 of the Cu–Ru pairs at 3.24 Å and none of the Ru–Ru pairs at 3.75 Å)", "energy_meV_per_magnetic_atom": -6.9}, {"order": "parallel spins", "energy_meV_per_magnetic_atom": 0}, {"order": "spins opposed in 2/3 of the Cu–Ru pairs at 3.24 Å and none of the Ru–Ru pairs at 3.75 Å", "energy_meV_per_magnetic_atom": 0.5}, {"order": "Cu opposed to Ru (spins opposed in all of the Cu–Ru pairs at 3.24 Å and none of the Ru–Ru pairs at 3.75 Å)", "energy_meV_per_magnetic_atom": 13.0}]}, "ground_state": {"method": "r²SCAN+U", "program": "our DFT code", "energy_above_hull_meV_per_atom": 22}, "notes_on_the_results": {"notes": ["By their coarse meshes of k-points, the list's energies can be several meV off.", "The polarisation is averaged over about 0.1 eV, and is negative since it favours the minority spin.", "The magnetic order is undecided, since the lowest states are too close to rank with confidence. One of them has a net moment of 6.0 μB per formula unit, and the values are for another. Spins are opposed in 1/3 of the Cu–Ru pairs at 3.24 Å and in 2/3 of the Cu–Cu pairs at 3.74 Å.", "This is the lowest state found from 15 collinear starts. The list's distances and energies, per Cu or Ru atom, are from rougher runs with fewer k-points, on the structure relaxed from parallel spins. With the two compared states relaxed and with the full k-points, this state lies 5.5 meV per Cu or Ru atom below parallel spins. The list leaves out further states, from +19.4 up.", "The electrons with a U may settle in several states, and this is the lowest that a search found in this cell.", "It is a half-metal, with its gap in the majority spin.", "The crystal comes out as a metal with its U, which suits insulators: a U favours moments, and an order of charges or orbitals that would open a gap can be missed.", "The ground state leaves out spin–orbit coupling, which is strong on Ru, and can change or remove the moments, and with them the order and any gap."]}}